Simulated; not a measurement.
{"fragment": "Ru(CH3C(CH)CHC(CH2)CH3)", "formula": "RuC7H10", "covered_by": "O*, 18 in the cell, or 13.3 a nm²", "face": "Ru(10-15)", "about": "Part of a network of reactions for the thermal atomic layer deposition of Ru on itself. The slab was cut from the crystal at rev-vdW-DF2's lattice (a = 2.711, c = 4.276 Å), and is 7.2 Å thick, with its lowest 50% of atoms held. It has narrow (0001) terraces, between steps of both close-packed sorts. In rev-vdW-DF2's tests of this slab with Cl, CO and an adatom, a finer k-mesh than the energies' moved an energy of adsorption by up to 0.01 eV (0.6%), a wider cell (where the site was the same) by 0.01 eV (0.6%), and more held layers by 0.13 eV (7.0%), where the percentages are of those energies' mean size.", "method": "Plane-wave PAW DFT in our DFT code. rev-vdW-DF2 made the structures and vibrations, from starts that learned potentials proposed, and r²SCAN+rVV10, optB88-vdW and RPBE are single points on those structures. optB88-vdW is close kin to rev-vdW-DF2, so their agreement shows little. RPBE has no dispersion, so it binds large fragments too weakly, to the slab and to each other. A star marks what is adsorbed. Energies are electronic, with no zero-point energy unless they say so. PET-MAD ran with D3 dispersion. The slab is Ru80, with its lowest 40 atoms held, in a cell of 1.35 nm² by 25 Å, with a dipole correction. Its k-mesh is 2×2 shifted for structures and 3×3 for energies, which are extrapolated from a Gaussian smearing of 0.2 eV. Each energy had a search for lower electronic states. rev-vdW-DF2's also tested for a magnet, and the other methods have spin only where it found one. In a bond or a structure the slab's atoms are marked (s) and the layer's (l), and z is from the slab's highest atom under the layer alone. Atoms count as bonded within 1.22 times the sum of their covalent radii plus 0.1 Å, and hollows of different stacking aren't told apart. Wavenumbers are with the slab held still, so by the reduced mass the stretch of a bond to one of its atoms is too low, by up to about half where that atom is much the lighter. The layer is held still too, so the stretch of a heavy atom's bond to one of its light atoms can be several times too low. The layer's copies are spectators, and whatever the equation names is added to them. Every structure has that same count, which stay whole on the slab but are arranged anew, and its energy is taken against the layer alone, as its own search arranged it, which needn't be the lowest way. What is added can squeeze the spectators into the rest of a small cell, which can cost more than on a wide face at this coverage. Only a metal atom that is added, bare or in a complex, may bond to spectators, and not if one of its ligands is their like. Any other bond to one counts as another species, and so as another step. Whether such a layer would form, or last at a process's temperature, isn't tested here.", "the_layer_alone_in_rev-vdW-DF2": {"copies_by_their_bonds": {"O to 3 Ru": 13, "O to 2 Ru": 5}}, "known_errors": ["Against 9 binding energies of H, O and small molecules on Ru, Rh and Ir, derived from measurements, the mean absolute error was 0.33 eV (29% of the mean size) in rev-vdW-DF2, 0.49 (43%) in r²SCAN+rVV10, 0.33 (29%) in optB88-vdW and 0.29 (25%) in RPBE. In rev-vdW-DF2, all of them were too strong. RPBE's error is mostly that of NH₃ and two alkanes, which it binds too weakly or not at all. In rev-vdW-DF2, 7 differences between them of over 0.2 eV (0.61 on average) were 25% off, and 100% had the right sign. So rev-vdW-DF2 missed our pass mark (0.2 eV and 25%, with differences under 50% off and 85% right in sign). Trends between faces are barely tested. No measured case had a halogen, a precursor or a large ligand, or was on Mo or a compound.", "In all 26 whole reactions that were checked against tabulated enthalpies (of metal halides, carbonyls and RuO₄), all four methods put the way from the gaseous precursor to the film too far uphill, by a mean 1.6 to 1.9 eV a molecule (47% to 57% of the mean size). Their spread doesn't show this error, and how it's shared among the steps is unknown.", "That check is of clean faces. Among spectators only two values were checked, water's binding among O on Ru and CO's barrier to burning among O on Rh (with 0.44 of a layer, against the measured 0.5), and the mean absolute error was 0.18 eV (20% of the mean size) in rev-vdW-DF2, 0.33 (37%) in r²SCAN+rVV10, 0.18 (21%) in optB88-vdW and 0.27 (30%) in RPBE. These are too few for a pass.", "A lower arrangement may exist. A fragment that is no step's reactant has seldom had such a start.", "Of 161 random states and tops on covered faces, a search twice as long from another seed found one lower by over 0.1 eV for 29 (18%), by 1.12 eV at most, and only a higher one for 25. It found one for 1 of the 2 that had none.", "In 14 random cases with no spin in the narrower cells, VASP's r²SCAN+rVV10 gave the saddles' heights over their two ends within 0.008 eV of this program's on average (1.0% of their mean size), and 0.04 eV at worst."], "search": "The learned potential PET-MAD relaxed 64 starts, and then 96 changes to the lowest. One more had DFT's state on the clean face, held while the spectators settled. Some were set aside, as two spectators came within bonding distance (5 starts); it bonded to a spectator (4 starts); it broke up (1 start). Another learned potential relaxed the lowest again. DFT relaxed 6 of the proposed structures.", "reaction": "Ru(solid) + 7 CH4(g) → Ru(CH3C(CH)CHC(CH2)CH3)* + 9 H2(g)", "its_energy_eV": {"covered": {"rev-vdW-DF2": 7.07, "r²SCAN+rVV10": 7.57, "optB88-vdW": 6.72, "RPBE": 9.25, "range": "2.53 eV, 33% of their mean size (0.85 eV without RPBE)", "signs": "agree"}, "clean": {"rev-vdW-DF2": 4.02, "r²SCAN+rVV10": 4.4, "optB88-vdW": 4.09, "RPBE": 6.51}}, "rise_from_the_clean_face_eV": {"rev-vdW-DF2": 3.04, "r²SCAN+rVV10": 3.17, "optB88-vdW": 2.63, "RPBE": 2.74, "range": "0.54 eV, 19% of their mean size (0.54 eV without RPBE)", "signs": "agree"}, "in_rev-vdW-DF2": {"bonded": "no bond to the slab; Ru to a spectator's O (×2)", "bonded_on_the_clean_face": "Ru to 5 Ru; C to 2 Ru (×2); C to 1 Ru (×3)", "bonds_to_the_slab_Å": "none, and the nearest contact is 3.26 Å", "own_bonds_Å": {"Ru1–C2": 1.84, "Ru1–C4": 2.41, "C2–C4": 1.41, "C4–C5": 1.5, "Ru1–C9": 2.34, "C4–C9": 1.42, "Ru1–C11": 2.15, "C9–C11": 1.44, "Ru1–C12": 2.15, "C11–C12": 1.42, "C11–C15": 1.5}, "bader_charge_e": 1.36, "bader_charges_e": {"Ru1": 1.07, "C2": -0.14, "C4": 0.0, "C5": 0.03, "C9": -0.09, "C11": -0.06, "C12": -0.1, "C15": 0.02}, "work_function_eV": {"the_layer_alone": 6.83, "with_it": 4.93}, "wavenumbers_cm-1": "37 61 81 95 140 152 165 172 193 201 215 302 333 357 403 445 480 519 558 737 785 810 845 896 900 948 965 983 999 1015 1024 1045 1182 1270 1333 1344 1355 1362 1420 1425 1436 1442 1450 1470 2929 2940 3000 3006 3034 3044 3056 3060 3067 3121", "to_the_nearest_spectators_Å": ["Ru1–O(l) 1.93", "Ru1–O(l) 2.11", "H7–O(l) 2.46"], "structure_Å": "Ru1 0.00 0.00 1.94; C2 -0.57 -1.45 2.93; H3 -0.29 -2.51 2.89; C4 -1.74 -0.82 3.39; C5 -3.05 -1.55 3.55; H6 -3.30 -1.57 4.63; H7 -3.86 -1.02 3.03; H8 -3.00 -2.58 3.18; C9 -1.70 0.60 3.43; H10 -2.65 1.12 3.30; C11 -0.49 1.38 3.51; C12 0.75 0.75 3.81; H13 1.65 1.36 3.70; H14 0.81 -0.05 4.55; C15 -0.60 2.86 3.26; H16 -1.41 3.10 2.55; H17 -0.83 3.36 4.22; H18 0.34 3.27 2.88; O(l) 1.84 -0.06 1.34; O(l) -0.41 -0.38 -0.09; O(l) -3.87 0.60 1.17"}, "notes": ["Ru(CH3C(CH)CHC(CH2)CH3)* is bound differently on the clean face (Ru to 5 Ru; C to 2 Ru (×2); C to 1 Ru (×3)), so the two faces' values are of unlike states."], "run_times": ["a search for a fragment's layers with the learned potential PET-MAD (112 atoms): 3,385 s on 16 vCPUs (AMD EPYC).", "anneals by molecular dynamics, and relaxations with a learned potential, and not DFT (98 atoms): 121 s on one shared H100.", "relaxations with a learned potential, and not DFT, 2 runs (98 to 116 atoms): 1 s each on one shared H100.", "rev-vdW-DF2 relaxation of a slab in our DFT code, 11 runs (98 to 116 atoms): 72 to 1,077 s each on 16 vCPUs (AMD EPYC, Intel Xeon).", "rev-vdW-DF2 single point on a slab in our DFT code, with a search for lower electronic states, 5 runs (98 to 116 atoms): 41 to 1,660 s each on 16 vCPUs (AMD EPYC, Intel Xeon).", "a search for a fragment's poses with the learned potential PET-MAD (98 atoms): 1,046 s on 16 vCPUs (AMD EPYC).", "a search for a fragment's poses among spectators with the learned potential PET-MAD (116 atoms): 832 s on 16 vCPUs (AMD EPYC).", "a search for spectators' places around a held fragment with the learned potential PET-MAD (116 atoms): 218 s on 16 vCPUs (AMD EPYC).", "r²SCAN+rVV10 single point on a slab in our DFT code, with a search for lower electronic states, 2 runs (98 to 116 atoms): 934 to 1,125 s each on 16 vCPUs (Intel Xeon).", "optB88-vdW single point on a slab in our DFT code, with a search for lower electronic states, 2 runs (98 to 116 atoms): 88 to 222 s each on 16 vCPUs (AMD EPYC).", "RPBE single point on a slab in our DFT code, with a search for lower electronic states, 2 runs (98 to 116 atoms): 103 to 127 s each on 16 vCPUs (AMD EPYC, Intel Xeon).", "rev-vdW-DF2 force constants of an adsorbate by finite differences in our DFT code, 3 runs (116 atoms): 971 to 1,397 s each on 16 vCPUs (AMD EPYC, Intel Xeon)."]}